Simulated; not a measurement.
{"material": "YGa on CdS(0001)", "family": "metallic compounds on III–V and II–VI semiconductors", "design": {"semiconductor": "CdS", "face": "(0001)", "contact": "YGa"}, "name": "YGa on CdS(0001)", "semiconductor": "CdS", "semiconductor_face": "(0001)", "contact": "YGa", "contact_structure": "relaxed from COD 2310244", "contact_space_group": "Cmcm", "spin": "none, so any magnetic order is left out", "terminating_element": null, "segregated_element": null, "method": "Periodic cells of alternating semiconductor and contact, each with two interfaces and its own orientation of the contact, which takes the strain. The learned potential PET-MAD chose each cell's endings and arrangement. Our DFT code then relaxed all but the semiconductor's middle in r²SCAN (PAW, 480 eV). A barrier joins r²SCAN's Fermi level to the bulk's HSE06 band edges through the electrostatic potential in that middle, with spin–orbit coupling in the valence edge. It is the named face's, and the interface energy is the mean of that face's and the opposite one's. The interface energy is against the bulk semiconductor and the strained contact, whose strain energy is the learned potential's, at the chemical potentials given, which are in the middle of any range that is left free, and against the pure element for any added atoms. That with no reservoir has each cell at the potentials that favour it least, of those that the two crystals allow. A relaxation has settled once its forces are under 0.12 eV/Å and the next step promises under 0.03 eV, or once they are under 0.35 eV/Å and two steps have gained under 0.03 eV.", "check_against_measurements": {"summary": "This method failed its comparison with measurements on such contacts. Against 47 published barriers of cleanly laid contacts on III–V crystals, nearly all pure metals and two on an antimony-covered face, it was 0.30 eV off (root mean square), and 0.19 eV too low on average. The difference between two contacts on one crystal was 0.22 eV off, which is worse than the 0.17 eV of predicting none, though the difference between two semiconductors under one metal did beat that. These compounds, the ordered alloys and interface energies are unchecked. So these values are this method's, and aren't known to be a real contact's.", "properties": {}}, "notes": ["on this polar face the barrier is rough, as the potential's slope in the semiconductor's middle is followed in a straight line to the face", "every interface is clean and at 0 K; the search lets the outer 3 to 4 Å of each crystal mix, which for a reactive metal can take up most or all of the contact, as that may be only 11 Å thick", "the search is short and can miss the lowest arrangement, and the barriers have no image lowering or band bending", "the k-mesh is shifted to leave out the zone's centre, so states at a band's very edge aren't sampled; a negative barrier means that the Fermi level lies in the band, and its size is rough", "VASP supplied the band edges' small steps from the k-mesh to the true extrema, and the spin–orbit shift", "the search could add or remove outer atoms, so the element that meets the contact needn't be the one that usually ends this face", "the comparison with measurements above has no II–VI crystal; in a separate one, electron barriers on ZnS, ZnTe and CdTe were nearly 0.4 eV too low"], "caution": "Some of these results are doubtful; see the notes after them.", "electron_barrier_eV": -0.66, "hole_barrier_eV": 2.82, "hse06_band_gap_eV": 2.16, "interface_energy_J_per_m2": -1.17, "interface_energy_with_no_reservoir_J_per_m2": -0.27, "values_are": "means over the cells", "cells_without_a_result": 0, "barrier_standard_error_eV": 0.14, "barrier_standard_error_is": "from the 0.14 eV by which such a contact's cells usually scatter", "chemical_potentials_against_the_elements_eV": {"Cd": -0.81, "S": -0.81, "Y": -0.78, "Ga": -0.78}, "cells": [{"contact_face": "(111)", "contact_strains_percent": [4.0, 1.1], "area_angstrom2": 105.4, "formula": "Cd49Ga23S56Y31", "electron_barrier_eV": -0.66, "hole_barrier_eV": 2.82, "interface_energy_J_per_m2": -1.17, "rough_electron_barrier_at_the_opposite_face_eV": 0.0, "depth_of_the_deepest_atom_whose_bonding_differs_from_the_bulks_angstrom": 6.8, "k_mesh": [4, 2, 1], "largest_force_eV_per_angstrom": 0.07, "relaxation_settled": true, "thickest_mixed_layer_angstrom": 4.6, "contact_atoms": 54, "contact_atoms_over_3.6_angstrom_from_the_semiconductors": 25, "structure_from_the_learned_potential": {"lattice_angstrom": [[0.0, 7.223, 0.0], [-14.596, -3.612, 0.0], [2.482, -0.22, 37.377]], "species": ["Y", "Y", "Y", "Ga", "Ga", "Ga", "Ga", "Ga", "Ga", "Ga", "Cd", "Y", "Y", "Ga", "Y", "Y", "Y", "Cd", "S", "S", "Cd", "Y", "Cd", "S", "S", "S", "S", "Cd", "S", "Cd", "Y", "Cd", "Y", "S", "S", "S", "S", "S", "S", "S", "Cd", "Cd", "Cd", "Cd", "Cd", "Cd", "Cd", "S", "S", "S", "S", "S", "S", "S", "Cd", "Cd", "Cd", "Cd", "Cd", "Cd", "Cd", "S", "S", "S", "S", "S", "S", "S", "Cd", "Cd", "Cd", "Cd", "Cd", "Cd", "Cd", "S", "S", "S", "S", "S", "S", "S", "Cd", "Cd", "Cd", "Cd", "Cd", "Cd", "Cd", "S", "S", "S", "S", "S", "S", "S", "Cd", "Cd", "Cd", "Cd", "Cd", "Cd", "Cd", "Cd", "Cd", "S", "S", "S", "S", "S", "Cd", "S", "Cd", "Cd", "Cd", "Cd", "S", "Y", "Y", "S", "S", "Y", "S", "Y", "S", "Y", "S", "S", "S", "Y", "Y", "Ga", "Ga", "Ga", "Y", "Y", "Y", "Y", "Ga", "Ga", "Ga", "Ga", "Ga", "Ga", "Y", "Y", "Y", "Y", "Y", "Y", "Ga", "Ga", "Ga", "Ga", "Ga", "Ga", "Y", "Y", "Y"], "cartesian_positions_angstrom": [[-5.584, 2.336, -17.394], [-10.39, -1.178, -17.362], [-0.808, 6.14, -17.167], [-3.537, 4.638, -17.184], [-8.339, 1.17, -17.1], [-13.192, -2.334, -17.006], [-3.131, 1.45, -15.841], [-4.365, -0.604, -15.734], [-5.67, 4.601, -15.563], [-10.353, 1.234, -15.501], [-0.58, 1.338, -15.169], [-8.346, 3.547, -15.072], [-13.063, 0.028, -14.721], [-10.011, -1.169, -14.421], [-12.046, 3.616, -14.464], [-7.178, -0.032, -14.52], [-2.75, 3.859, -14.198], [-0.527, 6.046, -14.071], [-0.573, 2.806, -13.024], [-11.855, -1.543, -12.886], [-5.688, 4.159, -13.01], [-3.586, 0.398, -13.036], [-9.787, 1.478, -12.946], [-7.308, 2.178, -12.939], [-13.028, 1.967, -12.562], [-5.894, -0.701, -12.116], [-2.225, 5.676, -12.096], [-8.689, -1.309, -11.9], [-4.01, 2.666, -11.836], [-10.098, 3.666, -11.276], [-0.213, 4.569, -10.812], [-11.062, 0.351, -10.919], [-6.115, 1.425, -10.521], [-0.065, 7.002, -9.147], [-12.652, -0.016, -8.988], [-8.228, 0.106, -9.029], [-4.247, 0.13, -8.948], [-6.267, 3.608, -8.94], [-1.935, 3.613, -8.905], [-10.523, 3.656, -8.741], [-2.171, 6.055, -8.036], [-10.348, -1.144, -8.022], [-6.235, -1.197, -8.017], [-4.069, 2.522, -8.006], [-0.084, 2.088, -8.011], [-12.626, 2.423, -7.998], [-8.39, 2.486, -7.988], [-14.596, -1.204, -5.5], [-10.426, -1.204, -5.5], [-12.511, 2.408, -5.5], [-6.256, -1.204, -5.5], [-8.341, 2.408, -5.5], [-2.085, 6.019, -5.5], [-4.17, 2.408, -5.5], [-12.511, 0.0, -4.666], [-8.341, 0.0, -4.666], [-10.426, 3.612, -4.666], [-4.17, 0.0, -4.666], [-6.256, 3.612, -4.666], [0.0, 0.0, -4.666], [-2.085, 3.612, -4.666], [-12.511, 0.0, -2.112], [-8.341, 0.0, -2.112], [-10.426, 3.612, -2.112], [-4.17, 0.0, -2.112], [-6.256, 3.612, -2.112], [0.0, 0.0, -2.112], [-2.085, 3.612, -2.112], [-14.596, -1.204, -1.277], [-10.426, -1.204, -1.277], [-12.511, 2.408, -1.277], [-6.256, -1.204, -1.277], [-8.341, 2.408, -1.277], [-2.085, 6.019, -1.277], [-4.17, 2.408, -1.277], [-14.596, -1.204, 1.277], [-10.426, -1.204, 1.277], [-12.511, 2.408, 1.277], [-6.256, -1.204, 1.277], [-8.341, 2.408, 1.277], [-2.085, 6.019, 1.277], [-4.17, 2.408, 1.277], [-12.511, 0.0, 2.112], [-8.341, 0.0, 2.112], [-10.426, 3.612, 2.112], [-4.17, 0.0, 2.112], [-6.256, 3.612, 2.112], [0.0, 0.0, 2.112], [-2.085, 3.612, 2.112], [-12.511, 0.0, 4.666], [-8.341, 0.0, 4.666], [-10.426, 3.612, 4.666], [-4.17, 0.0, 4.666], [-6.256, 3.612, 4.666], [0.0, 0.0, 4.666], [-2.085, 3.612, 4.666], [-14.596, -1.204, 5.5], [-10.426, -1.204, 5.5], [-12.511, 2.408, 5.5], [-6.256, -1.204, 5.5], [-8.341, 2.408, 5.5], [-2.085, 6.019, 5.5], [-4.17, 2.408, 5.5], [-8.366, 0.698, 7.81], [-9.898, 3.069, 7.943], [-14.3, -1.201, 7.936], [-9.871, -1.479, 8.034], [-3.871, 2.818, 8.058], [-6.14, -0.606, 8.062], [-12.437, 2.361, 8.154], [0.04, 7.313, 8.664], [-2.167, 6.155, 8.4], [-1.638, 3.629, 8.918], [-12.051, -0.355, 9.038], [-4.128, 0.556, 9.088], [-5.401, 4.476, 9.195], [-7.608, 3.273, 9.622], [-8.788, -1.854, 10.709], [-12.709, 1.927, 10.983], [-10.916, 3.919, 11.147], [-0.42, 3.897, 11.231], [-2.234, 5.93, 11.608], [0.041, 0.263, 11.522], [-12.654, -1.425, 11.8], [-3.915, 0.933, 11.713], [-6.454, 2.445, 11.789], [-4.54, 4.512, 11.754], [-7.361, -0.031, 11.83], [-10.639, 0.637, 12.202], [-5.359, -0.586, 13.61], [-10.253, 3.156, 13.703], [-7.653, 4.443, 13.7], [-12.418, 0.937, 13.921], [-2.548, 0.961, 13.891], [-0.536, 3.32, 13.905], [-9.203, -0.299, 14.307], [-14.128, 3.359, 14.402], [-4.318, 3.33, 14.385], [-2.307, 5.701, 14.563], [-12.168, -1.558, 14.686], [-7.13, 2.082, 14.668], [-4.221, 5.723, 16.354], [-9.086, 2.127, 16.368], [-14.003, -1.452, 16.465], [-2.242, 0.919, 16.675], [-7.076, 4.542, 16.574], [-11.926, 0.908, 16.77], [-6.122, 0.945, 17.203], [-10.987, -2.608, 17.271], [-1.262, 4.627, 17.22], [-4.14, 3.3, 17.405], [-8.99, -0.279, 17.455], [-13.809, 3.35, 17.494], [-6.056, 3.381, 19.206], [-10.872, -0.13, 19.379], [-1.166, -0.109, 19.244], [-4.024, 5.743, 19.355], [-8.871, 2.207, 19.409], [-13.654, -1.288, 19.376]]}, "structure_relaxed_in_r2scan": {"lattice_angstrom": [[0.0, 7.223, 0.0], [-14.596, -3.612, 0.0], [2.57, -0.168, 37.415]], "species": ["Y", "Y", "Y", "Ga", "Ga", "Ga", "Ga", "Ga", "Ga", "Ga", "Cd", "Y", "Y", "Ga", "Y", "Y", "Y", "Cd", "S", "S", "Cd", "Y", "Cd", "S", "S", "S", "S", "Cd", "S", "Cd", "Y", "Cd", "Y", "S", "S", "S", "S", "S", "S", "S", "Cd", "Cd", "Cd", "Cd", "Cd", "Cd", "Cd", "S", "S", "S", "S", "S", "S", "S", "Cd", "Cd", "Cd", "Cd", "Cd", "Cd", "Cd", "S", "S", "S", "S", "S", "S", "S", "Cd", "Cd", "Cd", "Cd", "Cd", "Cd", "Cd", "S", "S", "S", "S", "S", "S", "S", "Cd", "Cd", "Cd", "Cd", "Cd", "Cd", "Cd", "S", "S", "S", "S", "S", "S", "S", "Cd", "Cd", "Cd", "Cd", "Cd", "Cd", "Cd", "Cd", "Cd", "S", "S", "S", "S", "S", "Cd", "S", "Cd", "Cd", "Cd", "Cd", "S", "Y", "Y", "S", "S", "Y", "S", "Y", "S", "Y", "S", "S", "S", "Y", "Y", "Ga", "Ga", "Ga", "Y", "Y", "Y", "Y", "Ga", "Ga", "Ga", "Ga", "Ga", "Ga", "Y", "Y", "Y", "Y", "Y", "Y", "Ga", "Ga", "Ga", "Ga", "Ga", "Ga", "Y", "Y", "Y"], "cartesian_positions_angstrom": [[-5.646, 2.348, -17.424], [-10.412, -1.174, -17.448], [-0.893, 6.107, -17.2], [-3.598, 4.598, -17.264], [-8.378, 1.161, -17.079], [-13.22, -2.392, -17.1], [-3.249, 1.525, -15.835], [-4.164, -0.717, -15.629], [-5.727, 4.618, -15.587], [-10.44, 1.229, -15.568], [-0.623, 1.297, -15.245], [-8.377, 3.587, -15.018], [-13.14, -0.021, -14.793], [-10.103, -1.125, -14.521], [-12.08, 3.561, -14.455], [-7.016, -0.04, -14.441], [-2.855, 3.943, -14.196], [-0.54, 5.981, -14.166], [-0.815, 2.45, -12.918], [-11.923, -1.564, -12.946], [-5.894, 4.29, -12.989], [-3.182, 0.613, -12.983], [-9.859, 1.417, -13.005], [-7.389, 2.135, -12.914], [-13.069, 1.799, -12.653], [-5.521, -0.537, -12.162], [-2.116, 5.649, -12.108], [-8.684, -1.439, -12.067], [-4.109, 2.84, -11.862], [-10.183, 3.603, -11.323], [-0.246, 4.231, -11.022], [-10.937, 0.206, -10.895], [-6.069, 1.48, -10.625], [-0.04, 7.095, -9.147], [-12.649, -0.019, -8.984], [-8.205, 0.124, -9.012], [-4.205, 0.158, -8.926], [-6.25, 3.629, -8.905], [-1.918, 3.637, -8.883], [-10.514, 3.628, -8.74], [-2.1, 6.088, -8.093], [-10.325, -1.158, -8.064], [-6.201, -1.163, -8.053], [-4.059, 2.54, -8.032], [-0.045, 2.123, -8.021], [-12.657, 2.416, -8.042], [-8.366, 2.486, -8.013], [-14.596, -1.204, -5.5], [-10.426, -1.204, -5.5], [-12.511, 2.408, -5.5], [-6.256, -1.204, -5.5], [-8.341, 2.408, -5.5], [-2.085, 6.019, -5.5], [-4.17, 2.408, -5.5], [-12.511, 0.0, -4.666], [-8.341, 0.0, -4.666], [-10.426, 3.612, -4.666], [-4.17, 0.0, -4.666], [-6.256, 3.612, -4.666], [0.0, 0.0, -4.666], [-2.085, 3.612, -4.666], [-12.511, 0.0, -2.112], [-8.341, 0.0, -2.112], [-10.426, 3.612, -2.112], [-4.17, 0.0, -2.112], [-6.256, 3.612, -2.112], [0.0, 0.0, -2.112], [-2.085, 3.612, -2.112], [-14.596, -1.204, -1.277], [-10.426, -1.204, -1.277], [-12.511, 2.408, -1.277], [-6.256, -1.204, -1.277], [-8.341, 2.408, -1.277], [-2.085, 6.019, -1.277], [-4.17, 2.408, -1.277], [-14.596, -1.204, 1.277], [-10.426, -1.204, 1.277], [-12.511, 2.408, 1.277], [-6.256, -1.204, 1.277], [-8.341, 2.408, 1.277], [-2.085, 6.019, 1.277], [-4.17, 2.408, 1.277], [-12.511, 0.0, 2.112], [-8.341, 0.0, 2.112], [-10.426, 3.612, 2.112], [-4.17, 0.0, 2.112], [-6.256, 3.612, 2.112], [0.0, 0.0, 2.112], [-2.085, 3.612, 2.112], [-12.511, 0.0, 4.666], [-8.341, 0.0, 4.666], [-10.426, 3.612, 4.666], [-4.17, 0.0, 4.666], [-6.256, 3.612, 4.666], [0.0, 0.0, 4.666], [-2.085, 3.612, 4.666], [-14.596, -1.204, 5.5], [-10.426, -1.204, 5.5], [-12.511, 2.408, 5.5], [-6.256, -1.204, 5.5], [-8.341, 2.408, 5.5], [-2.085, 6.019, 5.5], [-4.17, 2.408, 5.5], [-8.296, 0.756, 7.852], [-9.864, 3.113, 8.033], [-14.357, -1.215, 7.933], [-9.875, -1.458, 7.987], [-3.966, 2.796, 8.061], [-6.125, -0.627, 8.027], [-12.388, 2.315, 8.117], [0.08, 7.274, 8.716], [-2.119, 6.119, 8.237], [-1.72, 3.601, 8.943], [-12.067, -0.373, 8.977], [-4.062, 0.479, 9.079], [-5.516, 4.463, 9.262], [-7.757, 3.38, 9.766], [-9.061, -1.677, 10.74], [-12.751, 1.832, 11.031], [-11.02, 3.874, 11.124], [-0.503, 3.822, 11.24], [-2.295, 5.856, 11.644], [-0.018, 0.161, 11.456], [-12.77, -1.482, 11.777], [-3.939, 0.883, 11.694], [-6.503, 2.348, 11.805], [-4.6, 4.425, 11.784], [-7.278, -0.178, 11.836], [-10.58, 0.538, 12.074], [-5.325, -0.568, 13.672], [-10.326, 3.135, 13.666], [-7.731, 4.422, 13.78], [-12.418, 0.903, 13.885], [-2.559, 0.954, 13.866], [-0.554, 3.323, 13.967], [-9.213, -0.3, 14.289], [-14.145, 3.327, 14.416], [-4.323, 3.33, 14.426], [-2.335, 5.696, 14.571], [-12.155, -1.589, 14.651], [-7.105, 2.058, 14.679], [-4.196, 5.77, 16.405], [-9.053, 2.174, 16.35], [-13.927, -1.428, 16.482], [-2.175, 0.955, 16.68], [-6.998, 4.528, 16.646], [-11.889, 0.912, 16.762], [-6.084, 0.987, 17.225], [-10.98, -2.577, 17.245], [-1.2, 4.666, 17.199], [-4.108, 3.346, 17.407], [-8.973, -0.252, 17.424], [-13.808, 3.354, 17.509], [-5.986, 3.417, 19.258], [-10.781, -0.129, 19.381], [-1.135, -0.032, 19.278], [-3.931, 5.811, 19.404], [-8.806, 2.268, 19.387], [-13.59, -1.246, 19.412]]}}], "notes_on_the_results": {"notes": ["in cell 1 the two interfaces together are rich in the semiconductor's anions, as the search could choose among a face's endings and add atoms; a real contact with fewer to draw on could have another barrier", "at electron barriers under 0.18 eV the Fermi level is inside r²SCAN's own conduction band, whose electrons may hold the barrier up", "in its cell the two crystals have mixed, so the interface isn't abrupt: the barrier there is that of the mixed layer found, and not of the contact's own crystal and face, and the interface energy includes the heat of that reaction, as far as this thin cell and short search let it go", "the search could add or remove atoms at the chemical potentials given, as if from a reservoir, and the interface energy includes what that gained; had the two crystals been their only source, with pure elements left over, the same cells would give −0.27 J/m², or less if those elements reacted in turn", "the calculated gap is 0.2 to 0.4 eV narrower than the measured one"]}, "run_times": ["structure search with the learned potential PET-MAD (159 atoms): 804 s on 16 vCPUs (AMD EPYC).", "r²SCAN relaxation in our DFT code (159 atoms): 330 s on 16 vCPUs (AMD EPYC).", "r²SCAN single point in our DFT code (159 atoms): 776 s on 16 vCPUs (AMD EPYC)."]}